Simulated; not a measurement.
{"formula": "Dy", "space_group": "P6_3/mmc", "property": "sound speeds, the Debye temperature, and rough estimates of the thermal conductivity", "method": {"name": "Christoffel's equation for sound, starting from the crystal as relaxed in r²SCAN+D3", "program": "dft", "run_in": "r²SCAN+D3", "by_quantity": ["Debye temperature, longitudinal speed of sound, transverse speed of sound: r²SCAN+D3, from the elastic constants"], "in_general": "The elastic constants, from strained cells in the ground state's own method, give the speeds and the Debye temperature. Cahill's model gives the conductivity of a glass, and Slack's formula a rough one for the crystal, with no scattering calculated and the anharmonicity guessed from Poisson's ratio. In our test on 51 measured crystals, with r²SCAN's elastic constants, Slack's was typically off by a factor of 2.6, either way. The ground state's own program gives the stresses. Our own scripts fit the elastic constants to them, and apply the published formulas.", "caveats": ["Our PAW files hold the 4f electrons of Dy in the core, as those of a trivalent ion, so its 4f moments and levels are left out unless a method treats that shell by name."]}, "structure": {"cell": {"a": 3.574, "c": 5.702}, "sites": [["Dy", "2c", "1/3", "2/3", 0.25]], "relaxed_in": "r²SCAN+D3", "starting_structure": "a measured one from the Crystallography Open Database"}, "values": {"longitudinal_sound_speed_of_a_polycrystal_in_km/s": 3.11, "shear_sound_speed_of_a_polycrystal_in_km/s": 1.87, "Debye_mean_of_the_sound_speeds_in_km/s": 2.07, "highest_sound_speed_in_any_direction_in_km/s": 3.22, "lowest_sound_speed_in_any_direction_in_km/s": 1.81, "acoustic_impedance_of_a_polycrystal_in_MRayl": 26.6, "Debye_temperature_from_the_elastic_constants_in_K": 195, "least_lattice_thermal_conductivity_at_300_K_by_Cahill's_model_in_W/(m_K)": 0.37, "lattice_thermal_conductivity_at_300_K_by_Slack's_formula_in_W/(m_K)": null}, "notes_on_the_results": {"notes": ["Sound, from the elastic constants by the DFT code's r²SCAN+D3: in a polycrystal 3.11 km/s lengthwise and 1.87 in shear, from a bulk modulus of 42.7 GPa, a shear modulus of 30.0 GPa and a density of 8.56 g/cm³. Its acoustic impedance is 26.6 MRayl.", "The three waves' speeds in km/s are 3.17, 1.83 and 1.81 along a; 3.22, 1.81 and 1.81 along c. Over all directions they range from 1.81 to 3.22.", "Debye temperature: 195 K, from a mean speed of 2.07 km/s, which is over the single crystal's directions and weights the slowest waves most.", "Cahill's model gives 0.37 W/(m K) at 300 K for the conductivity that its lattice would have as a glass, which is roughly the least that it could have.", "In r²SCAN+D3 it is a metal, whose electrons carry and scatter heat, so Slack's estimate is left out."]}, "run_times": {"this_calculation": ["r²SCAN+D3 relaxation in a fixed cell for the elastic constants, 5 runs (2 atoms, 7,935 k-points, spin-polarised): from 11 s (1 step) to 79 s (3 steps) on 16 vCPUs, summing to 3.5 min."]}}